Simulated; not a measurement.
{"formula": "La3S4", "space_group": "I-43d", "property": "a first look at the mean thermal expansion and, from orthorhombic up, each axis's", "method": {"name": "quasi-harmonic phonons in a learned potential, starting from the crystal as relaxed in r²SCAN", "program": "the learned potential PET-MAD", "settings": {"potential": "PET-MAD"}, "run_in": "PET-MAD", "by_quantity": ["bulk modulus: PET-MAD, Reuss's bound at 300 K, on a structure that the potential relaxed and DFT didn't", "Grüneisen parameter, linear thermal expansion: PET-MAD, quasi-harmonic to first order, on a structure that the potential relaxed and DFT didn't, at 300 K", "heat capacity: PET-MAD, quasi-harmonic to first order, at constant pressure, on a structure that the potential relaxed and DFT didn't, at 300 K", "mean linear thermal expansion: PET-MAD, quasi-harmonic to first order, on a structure that the potential relaxed and DFT didn't"], "in_general": "The potential, not DFT, relaxes the crystal, whose phonons are calculated with it pulled and pushed. Grüneisen's relation gives the expansion, at the volume of 0 K. A potential's phonons can change erratically with strain. Which axis expands most is often wrong. The potential gives the forces and stresses. Our own scripts relax the crystal and take its compliance and force constants by finite differences, phonopy interpolates those, and the scripts sum over the modes.", "caveats": ["This first-order formula was chosen here over the full quasi-harmonic one because it matched measured expansions better, and this crystal may have been among those compared."]}, "values": {"mean_linear_thermal_expansion_at_300_K_by_a_learned_potential_in_10⁻⁶/K": 13.2, "mean_linear_thermal_expansion_from_300_to_1000_K_by_a_learned_potential_in_10⁻⁶/K": 13.7, "mean_Grüneisen_parameter_at_300_K_by_a_learned_potential": 1.78, "thermal_pressure_coefficient_at_300_K_by_a_learned_potential_in_MPa/K": 2.88, "Reuss_bulk_modulus_at_300_K_by_a_learned_potential_in_GPa": "70.7 (and 73.6 at 0 K without vibrations)", "heat_capacity_at_constant_pressure_at_300_K_by_a_learned_potential_in_J/(K·mol_of_atoms)": 24.1, "thermal_expansion_along_a_at_300_K_by_a_learned_potential_in_10⁻⁶/K": 13.2, "thermal_expansion_along_b_at_300_K_by_a_learned_potential_in_10⁻⁶/K": 13.2, "thermal_expansion_along_c_at_300_K_by_a_learned_potential_in_10⁻⁶/K": 13.2}, "structure": {"cell": {"a": 8.758}, "sites": [["La", "12a", 0.375, 0, 0.25], ["S", "16c", 0.0746, 0.0746, 0.0746]], "relaxed_in": "r²SCAN", "starting_structure": "a measured one from the Crystallography Open Database"}, "notes_on_the_results": {"notes": ["Thermal expansion, quasi-harmonic to first order, in the learned potential PET-MAD, which learned r²SCAN. The potential itself relaxed the crystal, to 24.09 Å³ per atom, and every value here is for that structure, which DFT didn't relax. The phonons are on a dense mesh, with the crystal pulled and pushed a little. It leaves out electrons, spins, defects, melting and other changes of phase, and any anharmonicity beyond the modes' shift with strain.", "At 300 K the mean linear coefficient is 13.2 × 10⁻⁶/K. The mean coefficient is 9.4 at 100 K, 12.4 at 200 K, 13.5 at 400 K, 13.7 at 500 K, 13.8 at 700 K, 13.9 at 1000 K and 13.9 at 1300 K, and averages 13.7 from 300 to 1000 K. The modes and the stiffness are kept as at 0 K, so a real crystal's coefficient usually rises further when hot.", "At 300 K the coefficient is the mean Grüneisen parameter, 1.78, times the heat capacity, 1.62 J/(K cm³), over three times the bulk modulus, 72.6 GPa by Reuss's bound, all at the volume that zero-point motion gives at 0 K. The first two multiply to the thermal pressure coefficient, by which the pressure rises at fixed volume: 2.88 MPa/K.", "The lowest third of the modes, at 84 cm⁻¹ on average and with 91% of their kinetic energy on La, have a Grüneisen parameter of 1.93, and add 5.0 × 10⁻⁶/K to the mean coefficient. For the middle third (161 cm⁻¹ on average, 66% on S, which may mix unlike modes) those are 1.90 and 4.7, and for the highest (233 cm⁻¹, 96% on S) 1.49 and 3.5.", "Zero-point motion changes the static crystal's volume by +0.46%, and warming to 300 K by a further +0.86%. That takes the bulk modulus from the static crystal's 73.6 GPa to 70.7. The heat capacity at 300 K is 23.6 J/(K·mol of atoms) at constant volume, and 24.1 at constant pressure."]}, "run_times": {"this_calculation": ["The learned potential PET-MAD, relaxation (14 atoms): 13 s on 4 vCPUs (AMD EPYC).", "The learned potential PET-MAD, relaxation, and quasi-harmonic phonons in supercells (14-atom unit cell): 1.7 min on 4 vCPUs (AMD EPYC).", "Together these used 7.6 vCPU-minutes."]}}